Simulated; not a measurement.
{"formula": "Ag6RhF8", "space_group": "R-3m", "property": "relaxed structure and formation energy", "method": {"name": "r²SCAN", "program": "dft", "known_error": "On oxides and halides in our tests, it missed measured formation enthalpies by 0.07 eV per atom and volumes by 1% on average. Its competing phases and elements may have used any of our builds. Put on one zero, their energies agreed within 0.13 meV per atom in nine of ten, but about one magnetic run in fifty ended in another state."}, "notes": ["A learned potential took the relaxation's first steps, and DFT finished it. No distortion of lower symmetry was looked for, except any that an order of spins or orbitals brings, so the crystal may be unstable against one.", "The hull is built from a list of measured and predicted phases of these elements, in the same method. Most of those were relaxed by a learned potential and then loosely by DFT, which in a few left the potential's cell as it was.", "In our tests the cohesive energies of 22 transition metals missed by 0.4 eV per atom on average, and a compound carries its elements' errors in proportion.", "The states at the Fermi level are averaged over about 0.1 eV.", "A label such as F1 counts that element's sites, in the structure's order.", "The formation energy is relative to fcc Ag, fcc Rh and F₂ molecules.", "Our list of phases has no other structure of this formula, so none was compared."], "values": {"formation_energy_eV_per_atom": -1.225, "energy_above_hull_meV_per_atom": 77, "cohesive_energy_eV_per_atom": 3.2, "band_gap_eV": 0.0, "states_at_fermi_level_per_eV_per_atom": 0.2, "unenhanced_sommerfeld_coefficient_mJ_per_K2_per_mol_of_atoms": 0.47, "density_g_per_cm3": 7.06, "volume_Å3_per_atom": 14.15, "magnetic_order": "none", "dimensions_of_bonding": 3, "is_polar": false, "nearest_neighbours_Å": {"Rh–F": 1.96, "Ag–F": 2.38}, "neighbours": {"Ag": "4 F (2 at 2.38, 1 at 2.48 and 1 at 2.55 Å) and 5 Ag (2 at 2.77, 1 at 2.99 and 2 at 3.05 Å)", "Rh": "6 F at 1.96 Å [RhF₆ octahedron, angles 85 to 95°]", "F1": "6 Ag (3 at 2.48 and 3 at 2.55 Å)", "F2": "1 Rh at 1.96 Å and 2 Ag at 2.38 Å"}, "shortest_distances_of_other_pairs_Å": {"Ag–Rh": 3.78}, "lowest_mixture_of_other_formulas": [{"formula": "Ag3RhF6", "space_group": "P2_1/c", "share_of_atoms": 0.667, "formation_energy_eV_per_atom": -1.463, "structure_is_by_analogy": true}, {"formula": "Ag5F4", "space_group": "C2/m", "share_of_atoms": 0.2, "formation_energy_eV_per_atom": -1.064, "structure_is_from": "our own calculations"}, {"formula": "Ag2F", "space_group": "P-3m1", "share_of_atoms": 0.133, "formation_energy_eV_per_atom": -0.847, "structure_is_from": "the Materials Project"}], "energy_above_that_mixture_meV_per_atom": 77}, "structure": {"cell": {"a": 6.937, "c": 15.284}, "sites": [["Ag", "18h", 0.1464, 0.8536, 0.4298], ["Rh", "3a", 0, 0, 0], ["F", "6c", 0, 0, 0.3158], ["F", "18h", 0.1276, 0.8724, 0.9199]], "relaxed_in": "r²SCAN", "before_relaxation": {"source": "a calculated one from the Alexandria database", "space_group": "R-3m", "cell": {"a": 7.046, "c": 15.839}, "sites": [["Ag", "18h", 0.1435, 0.8565, 0.4299], ["Rh", "3a", 0, 0, 0], ["F", "6c", 0, 0, 0.3158], ["F", "18h", 0.1277, 0.8723, 0.9221]]}}, "notes_on_the_results": {"notes": ["Through its 4 F, Ag shares edges with 3 Ag, and corners with 6 Ag (Ag–F–Ag 76 to 130°) and 2 Rh. Through its 6 F, Rh shares corners with 12 Ag.", "No lower state came from starting with parallel or opposed spins.", "Its Fermi level lies about 0.3 eV below a gap of about 1.4 eV, with 1 hole between them for every 15 atoms."]}, "run_times": {"relaxation_and_ground_state": ["The learned potential PET-MAD, first guess at the structure, which DFT may not use (15 atoms): 11 s on 4 vCPUs (Intel Xeon).", "r²SCAN single point, 9 runs (15 atoms): from 10 s (128 k-points, light settings) to 28 s (108 k-points, spin-polarised, light settings) on 4 vCPUs (Intel Xeon), summing to 2.5 min.", "r²SCAN single point, 6 runs (spin-polarised, light settings): from 6 s (30 atoms, 49 k-points) to 35 s (30 atoms, 64 k-points) on 16 vCPUs, summing to 81 s.", "r²SCAN relaxation, 2 runs (15 atoms): 13 s (484 k-points, 2 steps) and 23 s (6×6×6 k-mesh, 7 steps) on 16 vCPUs (Intel Xeon).", "r²SCAN single point with band energies (15 atoms, 6×6×6 k-mesh, bands at 116 k-points): 7 s on 16 vCPUs (AMD EPYC).", "Together these used 44 vCPU-minutes."]}}